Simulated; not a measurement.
{"formula": "YSb3S6", "space_group": "P2_1/m", "property": "large polarons", "method": {"name": "r²SCAN+rVV10, by Fröhlich's model and Feynman's solution of it, from the band masses, the Born charges and the vibrations at Γ, with the response to a field in r²SCAN", "program": "dft", "known_error": "In our tests on six simple semiconductors and halides, the electrons' coupling lay within 20% of the value that follows from measurements in five (listed by Devreese, arXiv:cond-mat/0004497) and was half of it in CuCl (whose measured phonon we took from memory), and holes, edges of d or f bands and compounds of Pb, Bi or Po weren't tested."}, "notes": ["Spin–orbit coupling is left out. Where an edge is made of the levels of Sb, other than s levels, it can change that carrier's mass severalfold, and the other values change with the mass.", "Masses are in electron masses, at the polar phonons' energy from each band edge, and α is the Fröhlich coupling. The model leaves out short-range forces, which can trap a carrier whatever its α.", "Here k is in the reciprocal vectors of the cell that is given.", "The remaining notes are on the crystal's structure and ground state.", "Without spin–orbit coupling, a narrow gap in r²SCAN+rVV10 of a compound of Sb, Te, Hg or Tl can be too wide as well as too narrow."], "caution": "Some of these results are doubtful; see the notes after them.", "structure": {"cell": {"a": 11.206, "b": 3.812, "c": 11.558, "beta": 98.69}, "sites": [["Y", "2e", 0.1843, 0.25, 0.0234], ["Sb", "2e", 0.3364, 0.25, 0.4092], ["Sb", "2e", 0.5785, 0.25, 0.1653], ["Sb", "2e", 0.9799, 0.25, 0.7054], ["S", "2e", 0.1178, 0.25, 0.4405], ["S", "2e", 0.2724, 0.25, 0.7925], ["S", "2e", 0.6259, 0.25, 0.4471], ["S", "2e", 0.6236, 0.25, 0.9643], ["S", "2e", 0.793, 0.25, 0.7915], ["S", "2e", 0.9573, 0.25, 0.1101]], "relaxed_in": "r²SCAN+rVV10", "starting_structure": "a calculated one from the Alexandria database"}, "values": {"electron_frohlich_coupling": 1.48, "electron_polaron_binding_meV": 37, "electron_polaron_mass_m_e": 0.7, "hole_frohlich_coupling": 1.91, "hole_polaron_binding_meV": 48, "hole_polaron_mass_m_e": 1.3, "mean_longitudinal_polar_phonon_meV": 25}, "ground_state": {"method": "r²SCAN+rVV10", "program": "dft", "energy_above_hull_meV_per_atom": 4, "magnetic_order": "none"}, "notes_on_the_results": {"notes": ["ε∞ is 8.96 and ε₀ is 36.0, and 1/ε∞ − 1/ε₀, as a mean over directions, is 0.0801. The longitudinal polar modes that screen most lie between 10 and 42 meV. One mean stands for them only roughly.", "Electrons, at a point near k = (0.19, 0, 0.11): the conductivity mass is 0.51, and α uses ⟨√m⟩² = 0.57. Summed over the polar modes, α is 1.48, and with a mean phonon of 25 meV the length √(ħ/2mω) is 16.4 Å. The polaron is bound by 37.4 meV, and its mass is 0.70. With the band's anisotropy, the coupling is taken to add to the polaron's mass as α = 1.71 would in a round band. By direction and band, the masses run from about 0.31 to 1.7 or more, so one mass stands for them only roughly.", "Holes, at a point near k = (0.17, 0, 0.21): the conductivity mass is 0.93, and α uses ⟨√m⟩² = 0.94. Summed over the polar modes, α is 1.91, and with a mean phonon of 25 meV the length √(ħ/2mω) is 12.8 Å. The polaron is bound by 48.4 meV, and its mass is 1.3. At 0.16 Å⁻¹ from this edge the band is still within 0.02 eV of it, where even the heaviest fitted mass would put it 0.08 eV away. So the band is flatter along that way than the model takes it to be, or has another valley there, and these carriers' values are rough.", "With so narrow a calculated gap, ε∞ and a light band's mass can be far off, and the polarons' values with them."]}, "run_times": {"this_property": ["r²SCAN+rVV10 finite-difference Γ-point phonons with their ground state, 2 runs (20 atoms): 7.3 min (48 k-points) and 23 min (200 k-points) on 16 vCPUs (Intel Xeon).", "r²SCAN DFPT permittivity and Born charges with their ground state (20 atoms, 48 k-points, further k-points of its own for the field's response): 88 s on 16 vCPUs (AMD EPYC).", "r²SCAN+rVV10 single point with band energies, 2 runs (20 atoms, 20 k-points, bands at 197 k-points): 32 to 37 s each on 16 vCPUs (Intel Xeon).", "r²SCAN+rVV10 single point with band energies, 2 runs (20 atoms, 20 k-points, bands at 1 k-point): 23 s each on 4 vCPUs (Intel Xeon).", "Together these used 8.9 vCPU-hours."]}}